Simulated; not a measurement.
{"material": "I4/mmm TiAl₃(112) on P4₂/mnm RuO₂(100)", "family": "joints between two conductors", "design": {"substrate": "RuO2", "film": "TiAl3", "fit": 1}, "method": "One abrupt interface between two stoichiometric slabs in vacuum, at 0 K, with the film strained to the substrate. Indices are on the axes of each space group's standard setting. Each crystal was relaxed beforehand in r²SCAN+rVV10 in VASP. The learned potential PET-MAD ranked its faces and endings, and with D3 chose the arrangement, and but for magnetic metals and some other magnets set the film's thinning and inner displacements and each slab's far face, which DFT holds as they are. r²SCAN+rVV10 in our DFT code (PAW, 480 eV, dipole correction) relaxed up to 6 Å on each side of the interface, and the same atoms of each slab alone, for up to three pairs of endings. The values are those of the pair with the highest work of separation less the cost of its two cuts, which is the potential's less what the bare slabs gain in DFT.", "check_against_measurements": {"summary": "The works were compared with published values for 30 pairs. The 6 pairs of solid elements, whose values rest on estimated surface energies, were 0.27 J/m² off (root mean square), but the 24 of a metal on a carbide, nitride or boride, mostly measured as liquid drops and then raised by 28% (the median by which the solid metals' calculated surface energies exceed their liquids' measured surface tensions), were 1.3 J/m² too high on average, and their differences hardly beat predicting none (1.15 against 1.26 J/m²). The work functions of 41 faces, nearly all of elements, were 0.31 eV off, and 0.11 eV too low on average. Works between other compounds, and the distance, are unchecked. About a fifth of the library was added after this comparison: most of its magnets, ordered alloys and semimetals, every crystal of over 24 atoms, and those with Pr, Nd or a noble gas.", "properties": {"work of separation": {"bar": "missed, with an error in a change of 1.18 J/m², against a bar of 0.45 and 1.44 for predicting no change", "least_change_taken_as_resolved": "1.45 J/m²"}, "contact potential": {"bar": "missed, with an error in a change of 0.41 eV, against a bar of 0.30 and 0.82 for predicting no change", "least_change_taken_as_resolved": "0.45 eV"}}}, "warnings": ["Nothing tests how far the two crystals would react in time, or whether this interface could be grown. Other faces, endings or oxygen contents can give very different values."], "caution": "Some of these results are doubtful; see the notes after them.", "substrate": {"formula": "RuO2", "space_group": "P4_2/mnm", "lattice_lengths_A": [4.469, 4.469, 3.11], "face": "(100)", "cells_in_the_ending": 1, "outer_planes_before_relaxing": "O, Ru at 0.9 Å, O at 1.7 Å, O at 2.2 Å", "on_the_relaxed_bare_face": "each element's outermost atom lies at a depth of 0.0 Å for O and 0.9 Å for Ru", "bare_work_function_eV": 5.8}, "film": {"formula": "TiAl3", "space_group": "I4/mmm", "lattice_lengths_A": [3.816, 3.816, 8.548], "face": "(112)", "cells_in_the_ending": 1, "outer_planes_before_relaxing": "TiAl₃, TiAl₃ at 2.3 Å", "on_the_relaxed_bare_face": "each element's outermost atom lies at a depth of 0.0 Å for Al and 0.2 Å for Ti", "note": "The lattice lengths are the unstrained crystal's, and the bare levels the strained film's.", "bare_work_function_eV": 4.19}, "fit": "3 cells of TiAl₃(112) on 6 of RuO₂(100), with [1-10] along [01-1], in 83.4 Å² and 180 atoms; the film is strained by +1.7% and +0.2% in the plane and −0.1% along its normal", "values": {"work_of_separation_J_per_m2": 4.62, "shortest_distance_across_A": 1.76, "contact_potential_eV": -1.6}, "standard_errors": {}, "definitions": {"work_of_separation_J_per_m2": "The energy to part the interface into two relaxed slabs, with the film still strained.", "shortest_distance_across_A": "The shortest distance between an atom of the substrate and one of the film.", "contact_potential_eV": "The film's work function less the substrate's, on the bare faces that join."}, "search": ["the learned potential PET-MAD, with D3's dispersion, relaxed 32 placings, and has a work of separation of 4.58 J/m² for this one", "RuO₂ ends, before relaxing and in one cell of its face, in O, Ru at 0.9 Å, O at 1.7 Å, O at 2.2 Å", "TiAl₃ ends, before relaxing and in one cell of its face, in TiAl₃, TiAl₃ at 2.3 Å"], "other_endings": [], "bonding": "shortest distance across 1.76 Å (Al–O, the film's atom first); contacts within 1.17 times their covalent radii and 0.7 Å of both atoms' shortest: Al–O 14.4 per nm² at 1.76–1.98 Å, Ti–O 10.8 per nm² at 1.86–2.18 Å, Al–Ru 4.8 per nm² at 2.38–2.79 Å, Ti–Ru 3.6 per nm² at 2.40–2.56 Å", "structure": {"cell_A": [[3.11, 4.469, 0.0], [-12.441, 8.937, 0.0], [0.0, 0.0, 40.32]], "symbols": "O Ru O O Ru O O Ru O O Ru O O Ru O O Ru O O Ru O O Ru O O Ru O O Ru O O Ru O O Ru O O Ru O O Ru O O Ru O O Ru O O Ru O O Ru O O Ru O O Ru O O Ru O O Ru O O Ru O O Ru O O Ru O O Ru O O Ru O O Ru O O Ru O O Ru O O Ru O O Ru O O Ru O O Ru O O Ru O O Ru O Ti Al Al Al Ti Al Al Al Ti Al Al Al Ti Al Al Al Ti Al Al Al Ti Al Al Al Ti Al Al Al Ti Al Al Al Ti Al Al Al Ti Al Al Al Ti Al Al Al Ti Al Al Al Ti Al Al Al Ti Al Al Al Ti Al Al Al Ti Al Al Al Ti Al Al Al Ti Al Al Al", "substrate_atoms": 108, "positions_from_the_learned_potential_A": [[-9.33, 10.53, 7.27], [-7.78, 11.09, 8.2], [-9.33, 12.07, 9.05], [-7.78, 9.81, 9.57], [-9.33, 8.94, 10.44], [-10.89, 8.07, 11.31], [-9.33, 10.31, 11.82], [-7.78, 11.17, 12.69], [-9.33, 12.04, 13.56], [-7.78, 9.81, 14.05], [-9.33, 8.94, 14.93], [-10.89, 8.06, 15.78], [-9.32, 10.29, 16.35], [-7.76, 11.22, 17.17], [-9.3, 12.11, 18.05], [-7.64, 9.94, 18.84], [-9.17, 8.8, 19.5], [-7.28, 11.88, 20.6], [-6.22, 6.06, 7.27], [-4.67, 6.63, 8.2], [-6.22, 7.6, 9.05], [-4.67, 5.34, 9.57], [-6.22, 4.47, 10.44], [-4.66, 8.07, 11.31], [-6.22, 5.84, 11.82], [-4.67, 6.7, 12.69], [-6.22, 7.57, 13.56], [-4.67, 5.34, 14.05], [-6.21, 4.49, 14.9], [-4.67, 8.11, 15.71], [-6.18, 5.86, 16.28], [-4.66, 6.82, 17.06], [-6.21, 7.68, 17.94], [-4.43, 5.81, 18.76], [-6.01, 4.95, 19.53], [-4.38, 7.84, 20.57], [-6.22, 10.53, 7.27], [-7.78, 6.63, 8.2], [-9.33, 7.6, 9.05], [-4.67, 9.81, 9.57], [-6.22, 8.94, 10.44], [-7.78, 8.07, 11.31], [-6.22, 10.31, 11.82], [-7.78, 6.7, 12.69], [-9.33, 7.57, 13.56], [-4.67, 9.81, 14.05], [-6.23, 8.96, 14.9], [-7.78, 8.07, 15.75], [-6.22, 10.29, 16.32], [-7.75, 6.75, 17.13], [-9.28, 7.58, 17.95], [-7.68, 5.55, 18.67], [-5.94, 8.96, 19.43], [-7.47, 7.87, 20.63], [-3.11, 6.06, 7.27], [-1.56, 6.63, 8.2], [-3.11, 7.6, 9.05], [-1.55, 5.34, 9.57], [-3.11, 4.47, 10.44], [-4.66, 3.6, 11.31], [-3.11, 5.84, 11.82], [-1.56, 6.7, 12.69], [-3.11, 7.57, 13.56], [-1.56, 5.34, 14.05], [-3.1, 4.46, 14.93], [-4.65, 3.59, 15.76], [-3.13, 5.85, 16.28], [-1.57, 6.73, 17.13], [-3.09, 7.86, 17.98], [-1.73, 5.4, 18.81], [-3.3, 4.33, 19.6], [-1.34, 7.33, 20.83], [-0.0, 1.59, 7.27], [-10.89, 11.09, 8.2], [0.0, 3.13, 9.05], [-10.89, 9.81, 9.57], [0.0, 0.01, 10.44], [1.56, 3.6, 11.31], [0.0, 1.37, 11.82], [1.56, 2.23, 12.69], [-0.0, 3.1, 13.56], [-10.89, 9.81, 14.05], [3.11, 4.47, 14.93], [1.55, 3.59, 15.79], [0.01, 1.33, 16.36], [1.57, 2.27, 17.17], [-0.04, 3.11, 17.99], [-10.81, 9.84, 18.77], [3.08, 4.43, 19.57], [1.5, 3.26, 20.06], [-0.0, 6.06, 7.27], [-1.56, 2.16, 8.2], [-3.11, 3.13, 9.05], [1.56, 5.34, 9.57], [0.0, 4.47, 10.44], [-1.55, 3.6, 11.31], [0.0, 5.84, 11.82], [-1.56, 2.23, 12.69], [-3.11, 3.1, 13.56], [1.56, 5.34, 14.05], [-0.01, 4.45, 14.94], [-1.57, 3.55, 15.81], [-0.02, 5.78, 16.35], [-1.57, 2.19, 17.22], [-3.14, 3.1, 18.0], [1.47, 5.32, 18.75], [-0.09, 4.35, 19.52], [-1.82, 3.13, 20.31], [-6.34, 6.0, 32.94], [-4.96, 8.36, 33.05], [-7.72, 8.6, 32.99], [-6.13, 10.91, 32.99], [-3.64, 7.38, 30.77], [-5.18, 5.14, 30.69], [-4.93, 9.99, 30.73], [-6.48, 7.75, 30.73], [-8.16, 7.26, 28.46], [-6.6, 9.49, 28.45], [-5.31, 6.89, 28.46], [-3.75, 9.12, 28.46], [-5.42, 8.65, 26.18], [-6.97, 6.41, 26.17], [-2.57, 8.28, 26.18], [-4.12, 6.03, 26.18], [-5.86, 5.51, 23.9], [-4.21, 7.68, 23.85], [-7.05, 8.15, 23.88], [-5.52, 10.42, 23.93], [-7.58, 9.95, 20.88], [-8.89, 7.52, 21.75], [-4.45, 9.34, 21.67], [-5.9, 6.91, 21.22], [-2.19, 3.02, 32.94], [-0.81, 5.38, 33.05], [-3.57, 5.62, 32.99], [-1.98, 7.93, 32.99], [0.5, 4.4, 30.77], [-1.03, 2.16, 30.69], [-0.78, 7.01, 30.73], [-2.34, 4.77, 30.73], [-4.01, 4.28, 28.46], [-2.45, 6.52, 28.45], [-1.16, 3.91, 28.46], [0.4, 6.14, 28.46], [-1.27, 5.67, 26.18], [-2.82, 3.43, 26.17], [1.58, 5.3, 26.18], [0.02, 3.05, 26.18], [-1.66, 2.57, 23.89], [-0.12, 4.83, 23.99], [-3.0, 5.13, 23.92], [-1.38, 7.37, 23.98], [-2.82, 6.86, 19.55], [-4.61, 4.52, 21.73], [0.18, 6.39, 21.18], [-1.64, 4.34, 21.69], [-10.48, 8.98, 32.94], [-9.1, 11.34, 33.05], [0.58, 2.64, 32.99], [2.17, 4.95, 32.99], [-7.79, 10.36, 30.77], [-9.32, 8.11, 30.69], [-9.08, 12.97, 30.73], [-10.63, 10.73, 30.73], [0.14, 1.3, 28.46], [1.7, 3.54, 28.45], [-9.46, 9.87, 28.46], [-7.9, 12.09, 28.46], [-9.57, 11.62, 26.18], [-11.12, 9.39, 26.17], [-6.72, 11.26, 26.18], [-8.27, 9.01, 26.18], [-9.9, 8.57, 23.98], [-8.3, 10.75, 23.87], [1.28, 2.21, 23.91], [2.77, 4.46, 24.02], [1.15, 4.03, 21.78], [-0.3, 1.61, 21.78], [-8.46, 12.55, 21.86], [-10.51, 10.52, 20.46]], "relaxed_positions_A": [[-9.33, 10.53, 7.27], [-7.78, 11.09, 8.2], [-9.33, 12.07, 9.05], [-7.78, 9.81, 9.57], [-9.33, 8.94, 10.44], [-10.89, 8.07, 11.31], [-9.33, 10.31, 11.82], [-7.78, 11.17, 12.69], [-9.33, 12.04, 13.56], [-7.78, 9.81, 14.05], [-9.34, 8.94, 14.92], [-10.89, 8.06, 15.77], [-9.32, 10.29, 16.34], [-7.75, 11.22, 17.15], [-9.33, 12.09, 18.02], [-7.64, 9.97, 18.79], [-9.18, 8.83, 19.46], [-7.42, 12.0, 20.55], [-6.22, 6.06, 7.27], [-4.67, 6.63, 8.2], [-6.22, 7.6, 9.05], [-4.67, 5.34, 9.57], [-6.22, 4.47, 10.44], [-4.66, 8.07, 11.31], [-6.22, 5.84, 11.82], [-4.67, 6.7, 12.69], [-6.22, 7.57, 13.56], [-4.67, 5.34, 14.05], [-6.21, 4.48, 14.9], [-4.67, 8.09, 15.71], [-6.19, 5.84, 16.28], [-4.66, 6.79, 17.05], [-6.21, 7.65, 17.93], [-4.48, 5.8, 18.78], [-6.08, 5.04, 19.55], [-4.51, 7.75, 20.67], [-6.22, 10.53, 7.27], [-7.78, 6.63, 8.2], [-9.33, 7.6, 9.05], [-4.67, 9.81, 9.57], [-6.22, 8.94, 10.44], [-7.78, 8.07, 11.31], [-6.22, 10.31, 11.82], [-7.78, 6.7, 12.69], [-9.33, 7.57, 13.56], [-4.67, 9.81, 14.05], [-6.22, 8.95, 14.9], [-7.78, 8.06, 15.74], [-6.23, 10.3, 16.3], [-7.76, 6.74, 17.11], [-9.28, 7.59, 17.92], [-7.74, 5.54, 18.62], [-5.98, 8.96, 19.44], [-7.51, 7.9, 20.71], [-3.11, 6.06, 7.27], [-1.56, 6.63, 8.2], [-3.11, 7.6, 9.05], [-1.55, 5.34, 9.57], [-3.11, 4.47, 10.44], [-4.66, 3.6, 11.31], [-3.11, 5.84, 11.82], [-1.56, 6.7, 12.69], [-3.11, 7.57, 13.56], [-1.56, 5.34, 14.05], [-3.1, 4.45, 14.93], [-4.65, 3.58, 15.75], [-3.11, 5.83, 16.28], [-1.55, 6.72, 17.11], [-3.1, 7.78, 17.98], [-1.75, 5.51, 18.85], [-3.3, 4.37, 19.61], [-1.39, 7.37, 20.83], [-0.0, 1.59, 7.27], [-10.89, 11.09, 8.2], [0.0, 3.13, 9.05], [-10.89, 9.81, 9.57], [0.0, 0.01, 10.44], [1.56, 3.6, 11.31], [0.0, 1.37, 11.82], [1.56, 2.23, 12.69], [0.0, 3.1, 13.56], [-10.89, 9.81, 14.05], [3.11, 4.46, 14.93], [1.55, 3.58, 15.79], [0.01, 1.32, 16.35], [1.56, 2.26, 17.15], [-0.03, 3.11, 17.98], [-10.83, 9.84, 18.73], [3.09, 4.42, 19.57], [1.49, 3.26, 20.1], [-0.0, 6.06, 7.27], [-1.56, 2.16, 8.2], [-3.11, 3.13, 9.05], [1.56, 5.34, 9.57], [0.0, 4.47, 10.44], [-1.55, 3.6, 11.31], [0.0, 5.84, 11.82], [-1.56, 2.23, 12.69], [-3.11, 3.1, 13.56], [1.56, 5.34, 14.05], [-0.01, 4.44, 14.94], [-1.57, 3.54, 15.81], [-0.01, 5.77, 16.34], [-1.57, 2.19, 17.23], [-3.16, 3.09, 18.0], [1.49, 5.36, 18.74], [-0.12, 4.37, 19.55], [-1.83, 3.12, 20.34], [-6.46, 6.01, 33.0], [-5.08, 8.36, 33.1], [-7.84, 8.61, 33.05], [-6.25, 10.91, 33.05], [-3.77, 7.39, 30.82], [-5.3, 5.14, 30.75], [-5.06, 10.0, 30.79], [-6.61, 7.75, 30.79], [-8.28, 7.26, 28.51], [-6.72, 9.5, 28.51], [-5.43, 6.9, 28.52], [-3.88, 9.12, 28.51], [-5.54, 8.65, 26.23], [-7.1, 6.42, 26.23], [-2.7, 8.28, 26.24], [-4.25, 6.04, 26.23], [-5.97, 5.52, 23.91], [-4.3, 7.67, 23.9], [-7.17, 8.12, 23.96], [-5.63, 10.41, 23.96], [-7.64, 10.08, 20.81], [-9.0, 7.71, 21.77], [-4.52, 9.31, 21.68], [-6.02, 6.84, 21.26], [-2.32, 3.03, 33.0], [-0.93, 5.39, 33.1], [-3.7, 5.63, 33.05], [-2.11, 7.93, 33.05], [0.38, 4.41, 30.82], [-1.15, 2.16, 30.75], [-0.91, 7.02, 30.79], [-2.46, 4.77, 30.79], [-4.13, 4.28, 28.51], [-2.58, 6.52, 28.51], [-1.29, 3.92, 28.52], [0.27, 6.14, 28.51], [-1.4, 5.67, 26.23], [-2.95, 3.44, 26.23], [1.45, 5.3, 26.24], [-0.1, 3.06, 26.23], [-1.77, 2.62, 23.89], [-0.21, 4.85, 24.01], [-3.11, 5.14, 24.0], [-1.48, 7.41, 24.02], [-2.93, 6.91, 19.61], [-4.64, 4.55, 21.73], [0.11, 6.4, 21.15], [-1.73, 4.37, 21.68], [-10.61, 8.98, 33.0], [-9.23, 11.34, 33.1], [0.45, 2.65, 33.05], [2.04, 4.95, 33.05], [-7.92, 10.37, 30.82], [-9.45, 8.12, 30.75], [-9.2, 12.97, 30.79], [-10.76, 10.73, 30.79], [0.01, 1.31, 28.51], [1.57, 3.54, 28.51], [-9.58, 9.87, 28.52], [-8.02, 12.1, 28.51], [-9.69, 11.63, 26.23], [-11.24, 9.39, 26.23], [-6.84, 11.26, 26.24], [-8.4, 9.02, 26.23], [-10.05, 8.53, 24.05], [-8.43, 10.72, 23.84], [1.18, 2.18, 23.92], [2.64, 4.46, 24.06], [1.07, 4.05, 21.79], [-0.39, 1.65, 21.75], [-8.49, 12.67, 21.92], [-10.57, 10.51, 20.42]], "largest_force_eV_per_A": 0.131}, "notes_on_the_results": {"warnings": ["The joined cell has rearranged, moving an atom of Ti in TiAl₃ by 2.1 Å, and another search could end elsewhere.", "The crystals have begun to react or mix, and the values include that. These atoms have lost at least half of their shortest bonds to their own crystal, and are bonded to the other: 2 O of RuO₂ (from Ru to Al) and 1 Ti of TiAl₃ (from Al to O)."]}, "run_times": ["structure search with the learned potential PET-MAD and D3 (180 atoms): 459 s on 16 vCPUs (Intel Xeon).", "r²SCAN+rVV10 relaxation of a slab in our DFT code, 3 runs (72 to 180 atoms): 76 to 2,338 s each on 16 vCPUs (Intel Xeon).", "r²SCAN+rVV10 single point of a slab in our DFT code, 3 runs (72 to 180 atoms): 64 to 412 s each on 16 vCPUs (Intel Xeon)."]}